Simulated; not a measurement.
{"formula": "(H3O)LiSO4", "space_group": "Pna2_1", "property": "Seebeck coefficient against doping and temperature", "of": {"carriers": "holes"}, "method": {"name": "Boltzmann equation at a constant relaxation time, on HSE06's bands with spin–orbit coupling, as our own script fitted them to its levels and r²SCAN's", "program": "The DFT code and BoltzTraP2 26.3.1", "known_error": "In our only tests with gaps over 1 eV in r²SCAN, on three oxides and TiCoSb, whose gaps reach 2.2 eV, it fell short of all 14 measured coefficients, typically by a third. Our checks add no k-points between the lines that a note describes, so a value can occasionally be off by several times what they show, above all where many bands cross near an edge, as in a supercell."}, "notes": ["Each mass is that of one parabolic band with as many holes and the same conductivity or Seebeck coefficient.", "The values without an axis are for grains of all orientations side by side.", "While one sign of carrier conducts, the coefficient depends on how the relaxation time changes with energy, and not on its length. The second set of values has scattering in proportion to the density of states, which in doped crystals missed measurements by more, nearly always falling short, and sometimes had the wrong sign.", "Doping only moves the Fermi level in the static crystal's bands, which is crude at 10²¹ per cm³. Phonon drag and polarons are left out, and whether the crystal can be so doped or so heated isn't calculated.", "The remaining notes are on the crystal's structure and ground state.", "The gap in r²SCAN is typically 20 to 30% too narrow, by our tests."], "caution": "Some of these results are doubtful; see the notes after them.", "structure": {"cell": {"a": 8.425, "b": 8.345, "c": 5.622}, "sites": [["Li", "4a", 0.1989, 0.0825, 0], ["H", "4a", 0.01, 0.1793, 0.4846], ["H", "4a", 0.0926, 0.6471, 0.923], ["H", "4a", 0.1003, 0.3388, 0.3594], ["S", "4a", 0.1891, 0.9361, 0.5024], ["O", "4a", 0.0133, 0.2995, 0.4678], ["O", "4a", 0.0221, 0.9887, 0.5301], ["O", "4a", 0.1984, 0.7753, 0.4032], ["O", "4a", 0.2319, 0.554, 0.8396], ["O", "4a", 0.2322, 0.4427, 0.2392]], "relaxed_in": "r²SCAN", "starting_structure": "a calculated one from the Materials Cloud three-dimensional crystals database, as copied in the data set Massive Atomic Diversity"}, "values": {"net_doping_per_cm3": [1e+18, 1e+19, 1e+20, 1e+21], "seebeck_coefficient_microvolt_per_K": {"300 K": [766, 568, 370, 178], "600 K": [833, 634, 436, 238], "900 K": [866, 667, 469, 270]}, "seebeck_coefficient_with_scattering_by_density_of_states_microvolt_per_K": {"300 K": [713, 515, 318, 137], "600 K": [794, 595, 397, 200], "900 K": [835, 637, 439, 240]}, "seebeck_coefficient_by_axis_microvolt_per_K": {"a": {"300 K": [721, 523, 327, 159], "600 K": [880, 681, 484, 296], "900 K": [925, 726, 528, 332]}, "b": {"300 K": [787, 589, 395, 237], "600 K": [904, 705, 507, 312], "900 K": [922, 724, 526, 326]}, "c": {"300 K": [768, 570, 372, 174], "600 K": [820, 622, 423, 224], "900 K": [849, 651, 452, 252]}}, "conductivity_over_relaxation_time_1e18_per_ohm_m_s": {"300 K": [0.0028, 0.028, 0.27, 2.4], "600 K": [0.0016, 0.016, 0.16, 1.5], "900 K": [0.001, 0.01, 0.1, 0.98]}, "conductivity_over_relaxation_time_by_axis_1e18_per_ohm_m_s": {"a": {"300 K": [0.0005, 0.0049, 0.047, 0.34], "600 K": [0.0003, 0.0029, 0.029, 0.28], "900 K": [0.00025, 0.0025, 0.025, 0.24]}, "b": {"300 K": [0.00056, 0.0055, 0.054, 0.47], "600 K": [0.00051, 0.0051, 0.051, 0.51], "900 K": [0.00045, 0.0045, 0.045, 0.45]}, "c": {"300 K": [0.0072, 0.072, 0.71, 6.5], "600 K": [0.004, 0.04, 0.39, 3.6], "900 K": [0.0024, 0.024, 0.24, 2.2]}}, "fermi_level_below_the_valence_band_top_eV": {"300 K": [-0.17, -0.11, -0.05, 0.01], "600 K": [-0.41, -0.29, -0.17, -0.05], "900 K": [-0.67, -0.49, -0.31, -0.13]}, "conductivity_mass_in_electron_masses": {"300 K": [10, 10, 10, 12], "600 K": [18, 18, 18, 19], "900 K": [27, 27, 27, 29]}, "seebeck_mass_in_electron_masses": {"300 K": [8.3, 8.3, 8.3, 7.9], "600 K": [6.9, 6.9, 6.9, 6.6], "900 K": [6.0, 6.0, 5.9, 5.8]}, "highest_power_factor_over_relaxation_time_1e10_W_per_m_K2_s": {"300 K": 7.7, "600 K": 8.3, "900 K": 7.1}, "doping_at_that_power_factor_per_cm3": {"300 K": 1e+21, "600 K": 1e+21, "900 K": 1e+21}, "seebeck_coefficient_at_that_power_factor_microvolt_per_K": {"300 K": 181, "600 K": 238, "900 K": 270}, "gap_of_these_bands_eV": 7.69}, "ground_state": {"method": "r²SCAN", "program": "dft", "energy_above_hull_meV_per_atom": 10, "magnetic_order": "none"}, "notes_on_the_results": {"notes": ["The holes are so heavy that they may hop rather than move in bands, which the calculation assumes.", "The bands are r²SCAN's, corrected by a fit to HSE06's own levels at 36 k-points. Near the edges the fit misses a point that is left out of it by about 1 meV, on average.", "The bands have a gap of 7.69 eV, against a gap of 6.46 eV in r²SCAN with spin–orbit coupling.", "Within 0.3 eV of their top, the valence bands have maxima at Γ (one valley), at the zone-boundary point k = (0, 0.5, 0) (one valley, 0.03 eV lower), at Γ (one valley, 0.09 eV lower), at the zone-boundary point k = (0.5, 0, 0) (one valley, 0.11 eV lower) and further off at other points. Here k is in the reciprocal axes of the conventional cell. Valleys with a barrier of under 15 meV between them count as one. Where two bands cross, the interpolation can make the crossing look like a valley.", "The sums count the calculated bands' states within 1.2 eV of the band edges, with BoltzTraP2's limit on the Fermi function's argument (fd._FD_XMAX) set to 60. For the second set, our script finds the mean squared velocity at each energy in bins of 0.005 meV, on up to eight randomly shifted k-meshes.", "BoltzTraP2 interpolated the bands from 223 k-points that symmetry leaves distinct, and misses further points near the edges by about 1 meV. The crystal's lattice planes lie up to 8.4 Å apart, so each k-point near a band edge was put on a line of 12 across the zone, at right angles to those planes. As a check, the sums were repeated with lines of half as many, and with a Fourier series that is smoother from one line to the next, each time with other random shifts. That changes the given tables of Seebeck coefficients and conductivities by 2% or less, with a coefficient's size taken as at least 86 μV/K and at most 500.", "The highest power factor is sought among the dopings of 10¹⁷ to 10²¹ per cm³ that give the coefficient the carriers' own sign, and leave the Fermi level within 0.5 eV of the gap. At 600 and 900 K it is still rising at one of those limits."]}, "run_times": {"this_property": ["r²SCAN+SOC single point with band energies, 4 runs (40 atoms, 24 k-points): from 20 s (bands at 4 k-points) to 62 s (bands at 57 k-points) on 16 vCPUs (AMD EPYC), summing to 2.3 min.", "Gaussian-process model of a hybrid's correction to the bands, 3 runs: 1 to 2 s each on 4 vCPUs (Intel Xeon), summing to 4 s.", "HSE06+SOC single point with band energies, 3 runs (40 atoms, 12 k-points, light settings): from 95 s (bands at 9 k-points) to 2.5 min (bands at 12 k-points) on 32 vCPUs (AMD EPYC), summing to 6.6 min.", "r²SCAN+SOC single point with band energies, 2 runs (40 atoms, 24 k-points): 95 s (bands at 83 k-points) and 1.8 min (bands at 84 k-points) on 16 vCPUs (Intel Xeon).", "BoltzTraP2, band interpolation and Boltzmann transport, 3 runs (40 atoms, 28 bands): from 21 s (223 irreducible k-points) to 33 s (126 irreducible k-points) on 4 vCPUs (AMD EPYC), summing to 84 s.", "BoltzTraP2, band interpolation and search for valleys (40 atoms, 28 bands, 62 irreducible k-points): 3 s on 4 vCPUs (AMD EPYC).", "Together these used 5.2 vCPU-hours."]}}